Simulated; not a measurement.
{"formula": "NbCo4Al5", "space_group": "P4/mmm", "property": "Bader charges", "method": {"name": "r²SCAN, with Bader's analysis of the density", "program": "our DFT code", "known_error": "In our tests on over 100 crystals, our DFT code's and VASP's mean charges of an element differed by 0.01 e in the median, and by about 0.3 e at most, in perchlorates, where our DFT code's match a calculation with all the electrons."}, "notes": ["Sites are numbered by element in the order of the structure's list, and are given only where an element's atoms differ by 0.05 e or more.", "A Bader charge is not an oxidation state: in a salt it's usually smaller, and in an alloy it also counts how the atoms share the space.", "Our own script averages the atoms' charges, and gives any maximum of the density on a bond between two like atoms of a non-metal or metalloid to those atoms.", "Electrons between the atoms, as in an electride, count as an atom's unless the density has a maximum there.", "The remaining notes are on the crystal's structure and ground state.", "r²SCAN puts the magnetic metals Cr, Fe and Co too low in energy beside many of their compounds, so one that has been made can seem unstable, most of all where that element is among its competing phases.", "r²SCAN can give a metal moments that are too large, or that the real one lacks, and can choose the wrong order."], "caution": "The crystal's structure or ground state is in some doubt; see the notes after the results.", "structure": {"cell": {"a": 2.842, "c": 15.365}, "sites": [["Nb", "1a", 0, 0, 0], ["Co", "2g", 0, 0, 0.2228], ["Co", "2g", 0, 0, 0.4079], ["Al", "1d", 0.5, 0.5, 0.5], ["Al", "2h", 0.5, 0.5, 0.1329], ["Al", "2h", 0.5, 0.5, 0.3159]], "relaxed_in": "r²SCAN", "starting_structure": "a calculated one from the Alexandria database"}, "values": {"mean_charges_e": {"Nb": 0.04, "Co": -2.12, "Al": 1.69}, "charges_of_unlike_sites_e": {"Co1": -2.22, "Co2": -2.02, "Al1": 2.01, "Al2": 1.21, "Al3": 2.01}, "mean_basin_volumes_Å3": {"Nb": 18.0, "Co": 18.4, "Al": 6.5}}, "ground_state": {"method": "r²SCAN", "program": "our DFT code", "energy_above_hull_meV_per_atom": 16, "magnetic_order": "antiferromagnetic"}, "notes_on_the_results": {"notes": ["The remaining notes are on the crystal's structure and ground state.", "In its magnetic order, a distortion strains the crystal by up to 0.8%, which is averaged out in the structure that is given."]}, "run_times": {"this_property": ["Our DFT code, r²SCAN single point with Bader charges (20 atoms, 392 k-points, spin-polarised): 85 s on 16 vCPUs (AMD EPYC)."]}}